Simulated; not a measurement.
{"formula": "K5TlMo4O16", "space_group": "P2/m", "property": "electric field gradients and quadrupole couplings", "method": {"name": "r²SCAN", "program": "dft", "known_error": "In our tests on 74 crystals, 83 quadrupole couplings of various elements lay typically 10% from the measured ones, and within 25% four times in five, though small ones can be far off."}, "notes": ["The gradients are for atoms at rest. Vzz is the tensor's principal value of largest size. A coupling is the size of eQVzz/h, for the isotope's tabulated quadrupole moment Q (Stone, IAEA, INDC(NDS)-0833, 2021). A site's number counts its element's sites in the structure's order.", "Spin–orbit coupling is left out, which can move the gradients at and beside Tl. In our tests it moved some heavy elements' by next to nothing, and Bi's in Bi₂Se₃ by over half.", "We haven't compared a gradient at Tl with measurement, so the known error doesn't cover it.", "The remaining notes are on the crystal's structure and ground state.", "The gap in r²SCAN is typically 20 to 30% too narrow, by our tests."], "caution": "Some of these results are doubtful; see the notes after them.", "structure": {"cell": {"a": 7.77, "b": 5.99, "c": 9.474, "beta": 105.42}, "sites": [["K", "1a", 0, 0, 0], ["K", "2m", 0.4179, 0, 0.8094], ["K", "2n", 0.157, 0.5, 0.7081], ["Tl", "1h", 0.5, 0.5, 0.5], ["Mo", "2m", 0.1916, 0, 0.4074], ["Mo", "2n", 0.2843, 0.5, 0.0991], ["O", "2m", 0.0429, 0, 0.6562], ["O", "2m", 0.2729, 0, 0.2549], ["O", "2n", 0.09, 0.5, 0.1578], ["O", "2n", 0.4772, 0.5, 0.261], ["O", "4o", 0.2811, 0.2481, 0.5088], ["O", "4o", 0.2912, 0.266, 0.9894]], "relaxed_in": "r²SCAN", "starting_structure": "a guess, made by putting other elements into another crystal's structure, and relaxing or resizing it with learned potentials"}, "values": {"sites": {"K1": {"Vzz_1e21_V_per_m2": -3.09, "asymmetry": 0.16, "Vzz_axis": "at 43° to its shortest bond (to O)", "isotope": "39K", "quadrupole_coupling_size_MHz": 4.5, "highest_NQR_line_MHz": 2.26}, "K2": {"Vzz_1e21_V_per_m2": -2.42, "asymmetry": 0.17, "Vzz_axis": "towards a neighbouring O", "isotope": "39K", "quadrupole_coupling_size_MHz": 3.52, "highest_NQR_line_MHz": 1.77}, "K3": {"Vzz_1e21_V_per_m2": -3.68, "asymmetry": 0.23, "Vzz_axis": "towards a neighbouring O", "isotope": "39K", "quadrupole_coupling_size_MHz": 5.37, "highest_NQR_line_MHz": 2.71}, "Tl": {"Vzz_1e21_V_per_m2": -15.0, "asymmetry": 0.21}, "Mo1": {"Vzz_1e21_V_per_m2": 7.81, "asymmetry": 0.55, "isotope": "95Mo", "quadrupole_coupling_size_MHz": 4.15, "highest_NQR_line_MHz": 1.18}, "Mo2": {"Vzz_1e21_V_per_m2": -3.14, "asymmetry": 0.05, "isotope": "95Mo", "quadrupole_coupling_size_MHz": 1.67, "highest_NQR_line_MHz": 0.501}, "O1": {"Vzz_1e21_V_per_m2": -1.53, "asymmetry": 0.94, "isotope": "17O", "quadrupole_coupling_size_MHz": 0.948, "highest_NQR_line_MHz": 0.253}, "O2": {"Vzz_1e21_V_per_m2": -1.51, "asymmetry": 0.86, "isotope": "17O", "quadrupole_coupling_size_MHz": 0.933, "highest_NQR_line_MHz": 0.253}, "O3": {"Vzz_1e21_V_per_m2": 1.52, "asymmetry": 0.47, "isotope": "17O", "quadrupole_coupling_size_MHz": 0.941, "highest_NQR_line_MHz": 0.271}, "O4": {"Vzz_1e21_V_per_m2": 6.59, "asymmetry": 0.26, "isotope": "17O", "quadrupole_coupling_size_MHz": 4.08, "highest_NQR_line_MHz": 1.21}, "O5": {"Vzz_1e21_V_per_m2": 4.93, "asymmetry": 0.09, "isotope": "17O", "quadrupole_coupling_size_MHz": 3.05, "highest_NQR_line_MHz": 0.914}, "O6": {"Vzz_1e21_V_per_m2": -1.82, "asymmetry": 0.76, "isotope": "17O", "quadrupole_coupling_size_MHz": 1.13, "highest_NQR_line_MHz": 0.31}}}, "ground_state": {"method": "r²SCAN", "program": "dft", "energy_above_hull_meV_per_atom": 0, "magnetic_order": "none"}, "notes_on_the_results": {"notes": ["Where the asymmetry is near 1, Vzz's sign and axis say little."]}, "run_times": {"this_property": ["r²SCAN single point with electric field gradients (26 atoms, 96 k-points): 29 s on 16 vCPUs (Intel Xeon)."]}}